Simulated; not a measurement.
{"material": "amorphous Al₆₁B₃₉ oxide", "nominal_atomic_percent": {"Al": 24.4, "B": 15.6, "O": 60.0}, "how_its_cells_were_made": "The learned potential PET-MAD-S 1.6 cooled 6 melts of about 100 atoms (starting temperature 3300 to 3700 K) at 90 to 100 K/ps, with its pressure corrected to DFT's, to 45% of their starting temperature, and then to 300 K in a few ps. VASP, in r²SCAN+rVV10 without spin, then relaxed each glass's atoms and volume at 0 K. Springs kept the hot anions from pairing. So fast a quench leaves more disorder than a real glass has, and the composition may really crystallise or unmix.", "cell": "Number 6 of 6. One cell's values scatter about the glass's.", "atoms_in_the_cell": {"Al": 24, "B": 16, "O": 60}, "structure": {"method": "A learned potential's quench, last relaxed in r²SCAN+rVV10 by our DFT code.", "cubic_cell_side_angstrom": 10.425, "positions_angstrom": {"Al": [[6.31, 7.69, 4.33], [9.21, 6.26, 7.03], [6.96, 1.46, 8.79], [6.9, 2.54, 3.87], [1.04, 6.57, 0.74], [5.19, 9.21, 8.53], [3.61, 7.37, 9.86], [1.56, 0.68, 9.08], [5.6, 3.62, 6.91], [0.86, 3.47, 1.96], [4.56, 9.65, 2.76], [8.45, 5.31, 4.11], [4.57, 6.56, 2.01], [4.26, 9.2, 5.62], [8.31, 0.94, 6.39], [3.01, 5.36, 4.95], [0.38, 7.25, 3.57], [7.27, 4.87, 8.64], [4.59, 6.4, 7.01], [5.58, 4.69, 4.44], [0.54, 8.41, 8.76], [9.1, 10.35, 9.49], [1.5, 7.35, 6.01], [3.76, 3.78, 2.63]], "B": [[5.19, 1.0, 6.88], [1.49, 1.96, 6.68], [8.88, 6.55, 1.62], [3.8, 4.61, 10.38], [3.0, 2.36, 0.32], [9.29, 8.61, 5.65], [4.95, 10.32, 0.14], [7.62, 10.21, 3.7], [1.48, 3.15, 4.51], [7.95, 7.98, 8.63], [2.35, 8.32, 1.99], [8.58, 3.06, 2.09], [7.76, 0.82, 1.47], [1.95, 9.98, 6.55], [9.05, 3.84, 6.46], [6.69, 6.21, 0.56]], "O": [[5.57, 0.49, 9.45], [7.91, 10.22, 2.33], [0.06, 8.29, 4.93], [9.01, 2.57, 6.13], [7.04, 5.1, 10.34], [8.52, 7.51, 5.95], [1.86, 0.77, 6.0], [5.18, 0.21, 1.43], [4.21, 5.6, 3.53], [1.56, 6.34, 4.46], [4.56, 2.15, 6.82], [6.86, 8.74, 8.62], [9.15, 8.64, 8.95], [2.84, 9.41, 2.51], [0.34, 10.15, 9.88], [4.77, 10.22, 4.36], [5.49, 6.88, 0.48], [1.32, 5.06, 1.53], [9.37, 6.38, 3.0], [4.24, 9.2, 10.11], [9.17, 9.87, 6.09], [7.42, 9.01, 4.23], [7.53, 2.1, 2.0], [9.71, 6.64, 0.6], [5.34, 3.26, 3.29], [9.36, 4.96, 5.57], [1.02, 7.91, 2.09], [8.21, 3.81, 3.21], [0.35, 7.18, 7.37], [2.65, 3.8, 4.08], [8.08, 6.64, 8.4], [2.69, 1.15, 10.27], [2.58, 2.72, 1.64], [0.56, 2.89, 3.6], [1.26, 1.98, 7.99], [5.17, 7.67, 5.71], [8.59, 0.97, 8.23], [7.57, 0.97, 4.44], [3.49, 5.61, 9.57], [3.65, 3.28, 10.0], [5.89, 5.32, 7.61], [4.33, 7.68, 8.23], [6.66, 3.54, 5.37], [6.57, 0.9, 6.98], [2.87, 6.33, 6.47], [8.84, 4.5, 7.68], [1.61, 9.69, 7.86], [4.55, 10.16, 7.1], [1.66, 7.53, 9.78], [5.22, 7.97, 2.93], [7.94, 0.71, 0.14], [4.48, 4.72, 5.83], [1.38, 3.06, 5.88], [6.82, 5.97, 4.23], [9.67, 3.07, 1.34], [6.64, 3.14, 8.41], [3.09, 7.32, 1.33], [2.48, 8.91, 5.83], [7.53, 6.66, 1.59], [4.24, 4.82, 1.26]]}}, "density": {"method": "The volume that VASP's r²SCAN+rVV10 gave after the learned potential's quench.", "known_error": "It was 4% from the measured density (root mean square) in 45 oxide glasses and dense films.", "g_per_cm3": 2.61}, "thermal_conductivity": {"method": "Calculated by the harmonic theory of Allen and Feldman, in r²SCAN+rVV10 without spin, by our plane-wave PAW DFT code. That relaxed the cell's atoms again at its volume, to 0.003 eV/Å, and found its force constants by perturbation theory, at 500 eV and Γ. They were interpolated to 4×4×4 wavevectors, with the long-ranged forces of the Born charges. A mode's diffusivity sums its couplings to the others by the heat flux, and we gave that sum's delta function a Gaussian's standard deviation of 1.7 meV, which is four spacings of the lower half of the modes. The modes have Bose–Einstein statistics, and the structure is frozen at every temperature. Anharmonicity, the long free paths of sound waves, any electrons' heat and a film's interfaces are left out.", "known_error": "It usually reads low, and it failed its check on films. For about 55 bulk oxide glasses at room temperature, it gave a median 0.8 of the measured value, and 0.65 to 1.1 for eight in ten. About a quarter of those were measured as diffusivities, which we multiplied by our own heat capacities. For 19 oxide and nitride films the median was 0.8 too, but that range was 0.5 to 1.6, and it predicted the changes between one laboratory's films no better than assuming none. In–Zn and In–Ga–Zn oxides read 0.45 to 0.75, and no oxide of Hf or Zr could be checked. Other temperatures are nearly unchecked, and the cold values can be much lower still, as Si₃N₄'s was at 100 K.", "at_300_k_w_per_m_k": 0.965, "along_x_y_and_z_at_300_k_w_per_m_k": [0.927, 1.05, 0.914], "by_temperature_w_per_m_k": {"100 K": 0.406, "150 K": 0.607, "200 K": 0.761, "250 K": 0.877, "300 K": 0.965, "400 K": 1.08, "500 K": 1.16, "600 K": 1.2}}, "dielectric_response": {"method": "Perturbation theory in r²SCAN+rVV10 by our DFT code, on a shifted 2×2×2 mesh, with the ions' part from the harmonic modes at Γ. One soft mode can dominate that part in a cell.", "known_error": "These weren't themselves checked against measurements. In 356 oxide cells both constants were a median 2% above those of a method in VASP, whose static constant erred by about 25% against measured oxides. That one was 1.6 to 1.8 times too high for five of nine films with much La or Zr, and only 0.4 to 0.6 of the four highest measured constants, those of Nb₂O₅, SrTa₂O₆, LaLuO₃ and a bismuth borate.", "electronic_dielectric_constant": 2.51, "static_dielectric_constant": 5.96, "mean_born_charges_e": {"Al": 2.75, "B": 2.18, "O": -1.68}}, "run_times": ["r²SCAN+rVV10 relaxation, perturbation theory with a field and Allen–Feldman sums in our DFT code (100 atoms): 347 s on 16 vCPUs (AMD EPYC)."]}